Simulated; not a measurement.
{"material": "Fd-3m La₂Zr₂O₇(110) on Fm-3m Pd(110)", "what": "A dielectric film's permittivity, and the inverse capacitance of its ideal interface, calculated in r²SCAN+rVV10", "check_against_measurements": "The interface capacitance from this method failed its check against measurements, so it is only an ideal, abrupt interface's and shouldn't be taken for a real device's. On six measured capacitors it did worse than guessing, being about 60 m²/F too low for two of amorphous Al₂O₃, for which sapphire stood in, and from 7 too low to 9 too high for the others. The permittivities were far better than guessing, but also missed the bars that were set beforehand: the static one through a few crystals with soft modes, and the electronic one narrowly.", "cell": {"method": "Both lattices are from r²SCAN+rVV10 in VASP, and the electrode is strained to fit the film. This is the pair's smallest fit, whose faces needn't be those that would grow. The learned potential PET-MAD, with D3's dispersion, relaxed 32 placings and chose the endings and how the two lie. r²SCAN+rVV10 in our DFT code then relaxed the stack to 0.01 eV/Å, within any symmetry that it nearly had, and with the electrode's last 3 Å held where that potential left it. The DFT runs have no spin. It wasn't searched for unstable modes, and nothing tests whether the two would react.", "film": {"bulk_lattice_lengths_A": [10.784, 10.784, 10.784], "atoms": 132, "thickness_between_outer_atoms_A": 23.1, "plane_at_the_interface_before_relaxing": "1 La and 1 Zr and 2 O"}, "electrode": {"bulk_lattice_lengths_A": [3.897, 3.897, 3.897], "atoms": 56, "thickness_between_outer_atoms_A": 8.5, "plane_at_the_interface_before_relaxing": "8 Pd", "strain_in_the_plane": "−2.2% and −2.2%"}, "shortest_distance_across": "2.03 Å, from the electrode's Pd to the film's O"}, "definitions": "The permittivity is along the film's normal. For a film of thickness t, 1/C per area is t/(ε ε₀) plus this one interface's inverse capacitance, and a capacitor's other interface adds its own. t counts from where the film would begin if all its atoms had the density of its middle, and each Å by which that plane is moved into the film adds 11.29/ε m²/F. A negative value only means that the film acts thinner than t. The added oxide thickness is the same quantity in Å of SiO₂. The electrode's imperfect screening is included. A small part of that, the Fermi level's rise within its bands, was worked out from its levels outside the program. Here t counts from 1.85 Å above the electrode's highest atom. Our DFT code's own output counts t from the input's dielectric_boundary, midway between the two sides, and lacks that small part, so it prints another value.", "with_relaxed_ions": {"method": "r²SCAN+rVV10, on 4×3 k-points with 0.15 eV of Gaussian smearing. A charged sheet over the film draws in 3×10¹² electrons per cm², and the values come from a straight line through the potential's change in the film. The ions relax in its field, at 0 K, with the film free along its normal and in shear but clamped in its plane. Constant forces cancel those that the first relaxation left.", "program": "Our DFT code (PAW, 500 eV)", "known_error": "The permittivity was a median of 4% from measurements at room temperature, on 39 crystals, but four of the five measured above 30 came out 18 to 110% too high. The inverse capacitance failed its check, and in trials on about 40 stacks a thicker film, a tighter relaxation or an electrode's finer k-mesh moved it by up to 0.8 m²/F, but for one that then fell into another structure.", "errors_from_the_lines_bend_and_any_leak_alone": {"permittivity": 0.2, "inverse_capacitance_m2_per_F": 0.03}, "static_permittivity": 28.0, "inverse_interface_capacitance_m2_per_F": 3.0, "added_oxide_thickness_A": 1.0}, "with_frozen_ions": {"method": "r²SCAN+rVV10, on 4×3 k-points with 0.15 eV of Gaussian smearing. A charged sheet over the film draws in 3×10¹² electrons per cm², and the values come from a straight line through the potential's change in the film. The ions are frozen.", "program": "Our DFT code (PAW, 500 eV)", "known_error": "The permittivity was 5% too high on average, against 36 measured crystals. This inverse capacitance wasn't compared with measurements. A k-mesh twice as fine moved it by up to 0.3 m²/F on ten electrodes. VASP repeated it within 0.5 on five of the six stacks that had a value in both codes.", "errors_from_the_lines_bend_and_any_leak_alone": {"permittivity": 0.02, "inverse_capacitance_m2_per_F": 0.1}, "electronic_permittivity": 4.48, "inverse_interface_capacitance_m2_per_F": 3.9, "added_oxide_thickness_A": 1.3}, "bulk_crystal": {"method": "The dielectric response of the film's bulk crystal in r²SCAN+rVV10, along the film's normal, at 0 K and in a fixed cell", "program": "our DFT code", "known_error": "Against measurements, the electronic value was 5% too high on average (41 crystals). The static one was a median of 5% off (43), but up to 60% too high where a mode is soft, and over three times too high in rutile.", "pressure_at_this_lattice_GPa": 0.1, "static_permittivity": 28.1, "electronic_permittivity": 4.48}, "structure": {"about": "As relaxed above. The first 132 atoms are the film's.", "cell_in_the_plane_A": [[7.625, 0.0], [0.0, 10.784]], "symbols": "O O La Zr O O La La Zr Zr O O O O O O O O O O La La Zr Zr O O O O La La Zr Zr O O O O O O O O O O La La Zr Zr O O O O La La Zr Zr O O O O O O O O O O La La Zr Zr O O O O La La Zr Zr O O O O O O O O O O La La Zr Zr O O O O La La Zr Zr O O O O O O O O O O La La Zr Zr O O O O La La Zr Zr O O O O O O O O La Zr O O Pd Pd Pd Pd Pd Pd Pd Pd Pd Pd Pd Pd Pd Pd Pd Pd Pd Pd Pd Pd Pd Pd Pd Pd Pd Pd Pd Pd Pd Pd Pd Pd Pd Pd Pd Pd Pd Pd Pd Pd Pd Pd Pd Pd Pd Pd Pd Pd Pd Pd Pd Pd Pd Pd Pd Pd", "positions_A": "2.10 2.72 39.32; 5.53 2.72 39.32; 7.63 4.17 39.12; 3.81 3.82 39.02; 5.30 5.35 38.81; 2.32 5.35 38.81; 5.73 1.35 37.32; 1.89 1.35 37.32; 5.63 6.53 37.19; 2.00 6.53 37.19; 7.63 2.90 37.28; 3.81 0.12 37.26; 3.81 7.47 37.27; 0.00 6.08 37.54; 3.81 3.16 37.18; 0.00 10.59 37.29; 5.44 5.30 35.66; 6.07 8.07 35.84; 1.56 8.07 35.84; 2.19 5.30 35.66; 3.81 9.37 35.60; 7.63 3.87 35.21; 3.81 3.93 35.23; 7.63 9.48 35.57; 2.24 2.64 35.00; 1.59 10.72 35.01; 6.04 10.72 35.01; 5.39 2.64 35.00; 1.88 6.78 33.46; 5.75 6.78 33.46; 1.91 1.25 33.44; 5.72 1.25 33.44; 3.81 8.08 33.53; 0.00 5.38 33.44; 0.00 2.18 33.45; 3.81 0.45 33.40; 0.00 8.53 33.51; 3.81 4.92 33.45; 1.58 -0.06 31.86; 2.23 2.65 31.88; 5.39 2.65 31.88; 6.04 -0.06 31.86; 0.00 4.04 31.51; 3.81 9.41 31.60; 0.00 9.37 31.60; 3.81 3.99 31.53; 6.05 8.03 31.26; 5.39 5.35 31.22; 2.24 5.35 31.22; 1.58 8.03 31.26; 5.72 1.30 29.65; 1.91 1.30 29.65; 5.71 6.70 29.65; 1.91 6.70 29.65; 0.00 2.66 29.64; 3.81 -0.04 29.67; 3.81 7.59 29.66; 0.00 5.82 29.65; 3.81 3.12 29.64; 0.00 10.26 29.66; 5.39 5.36 28.07; 6.05 8.05 28.08; 1.58 8.05 28.08; 2.24 5.36 28.07; 3.81 9.38 27.77; 0.00 3.99 27.72; 3.81 4.01 27.72; 0.00 9.40 27.76; 2.23 2.66 27.41; 1.58 -0.04 27.42; 6.05 -0.04 27.42; 5.40 2.66 27.41; 1.91 6.70 25.84; 5.72 6.70 25.84; 1.90 1.30 25.84; 5.73 1.30 25.84; 3.81 8.05 25.86; 0.00 5.35 25.83; 0.00 2.19 25.83; 3.81 0.43 25.84; 0.00 8.52 25.84; 3.81 4.87 25.83; 1.57 -0.04 24.26; 2.24 2.64 24.24; 5.39 2.64 24.24; 6.05 -0.04 24.26; 0.00 4.02 23.89; 3.81 9.42 23.97; 0.00 9.39 23.93; 3.81 3.98 23.89; 6.04 8.05 23.61; 5.40 5.34 23.63; 2.23 5.34 23.63; 1.59 8.05 23.61; 5.70 1.37 22.04; 1.93 1.37 22.04; 5.73 6.65 22.06; 1.90 6.65 22.06; 0.00 2.68 21.98; 3.81 -0.01 22.06; 3.81 7.57 22.04; 0.00 5.84 22.09; 3.81 3.12 21.98; 0.00 10.30 22.01; 5.40 5.31 20.50; 6.06 8.03 20.49; 1.57 8.03 20.49; 2.23 5.31 20.50; 3.81 9.26 20.26; 0.00 3.96 19.92; 3.81 4.07 19.96; 7.63 9.32 20.18; 2.24 2.67 19.68; 1.64 10.70 19.79; 5.99 10.70 19.79; 5.39 2.67 19.68; 1.94 6.68 18.23; 5.69 6.68 18.23; 1.83 1.19 18.29; 5.80 1.19 18.29; 3.81 8.23 18.27; 0.00 5.49 18.28; 0.00 2.09 18.20; 3.81 0.74 17.93; 7.63 8.61 18.24; 3.81 5.15 18.24; 1.48 10.74 16.65; 6.15 10.74 16.65; 3.81 9.58 16.37; 7.63 9.23 16.33; 5.89 8.03 16.27; 1.73 8.03 16.27; 1.91 2.76 6.00; 3.81 4.11 7.33; 1.91 2.77 8.78; 3.81 4.11 10.18; 1.92 2.77 11.59; 3.81 4.10 13.04; 1.90 2.77 14.41; 5.72 2.76 6.00; 0.00 4.11 7.33; 5.72 2.77 8.78; 0.00 4.11 10.18; 5.71 2.77 11.59; 0.00 4.11 13.03; 5.73 2.77 14.41; 1.91 5.46 6.00; 3.81 6.81 7.33; 1.91 5.46 8.78; 3.81 6.82 10.17; 1.91 5.45 11.57; 3.81 6.77 12.99; 1.91 5.44 14.37; 5.72 5.46 6.00; 0.00 6.81 7.33; 5.72 5.46 8.78; 0.00 6.82 10.17; 5.71 5.45 11.57; 0.00 6.76 12.95; 5.72 5.44 14.37; 1.91 8.16 6.00; 3.81 9.51 7.33; 1.91 8.16 8.78; 3.81 9.52 10.20; 1.92 8.16 11.61; 3.81 9.54 13.05; 1.88 8.11 14.25; 5.72 8.16 6.00; 0.00 9.51 7.33; 5.72 8.16 8.78; 0.00 9.52 10.20; 5.71 8.16 11.61; 0.00 9.53 12.98; 5.74 8.11 14.25; 1.91 0.07 6.00; 3.81 1.42 7.33; 1.91 0.07 8.78; 3.81 1.41 10.21; 1.92 0.09 11.67; 3.81 1.43 13.11; 1.82 0.11 14.48; 5.72 0.07 6.00; 0.00 1.42 7.33; 5.72 0.07 8.78; 0.00 1.41 10.20; 5.71 0.09 11.67; 0.00 1.47 13.01; 5.81 0.11 14.48"}, "run_times": ["structure search with the learned potential PET-MAD and D3 (188 atoms): 361 s on 16 vCPUs (AMD EPYC).", "r²SCAN+rVV10 relaxation of the stack in our DFT code, with no result: 354 s on 16 vCPUs (AMD EPYC).", "r²SCAN+rVV10 relaxation of the stack in our DFT code (188 atoms): 982 s on 32 vCPUs (AMD EPYC).", "r²SCAN+rVV10 gating of the stack with frozen ions in our DFT code (188 atoms): 978 s on 32 vCPUs (AMD EPYC).", "r²SCAN+rVV10 gating of the stack with relaxed ions in our DFT code (188 atoms): 4,432 s on 60 vCPUs (Intel Xeon).", "r²SCAN+rVV10 dielectric response of the bulk crystal in our DFT code (22 atoms): 235 s on 16 vCPUs (AMD EPYC)."]}